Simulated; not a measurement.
{"formula": "CoNi7", "space_group": "Fm-3m", "property": "a calculation that gave no result", "of": {"calculation": "small strains"}, "method": {"name": "small strains, for the crystal as relaxed in r²SCAN", "program": "The DFT code for the ground state"}, "notes": ["The remaining notes are on the crystal's structure and ground state.", "r²SCAN puts the magnetic metals Cr, Fe and Co too low in energy beside many of their compounds, so one that has been made can seem unstable, most of all where that element is among its competing phases.", "r²SCAN can give a metal moments that are too large, or that the real one lacks, and can choose the wrong order."], "structure": {"cell": {"a": 6.967}, "sites": [["Co", "4a", 0, 0, 0], ["Ni", "4b", 0.5, 0.5, 0.5], ["Ni", "24d", 0, 0.25, 0.25]], "relaxed_in": "r²SCAN", "starting_structure": "a calculated one from the Alexandria database"}, "ground_state": {"method": "r²SCAN", "program": "dft", "energy_above_hull_meV_per_atom": 11, "magnetic_order": "ferromagnetic"}, "notes_on_the_results": {"notes": ["A strained cell's electrons did not reach self-consistency."]}, "run_times": {"this_calculation": ["r²SCAN relaxation in a fixed cell for the elastic constants, with its SCF unconverged, 3 runs (8 atoms, 14×14×14 k-mesh, spin-polarised): 86 s to 3.0 min each on one H100 GPU, summing to 6.0 min.", "r²SCAN relaxation in a fixed cell for the elastic constants, with its SCF unconverged (8 atoms, 14×14×14 k-mesh, spin-polarised): 6.8 min on 16 vCPUs (AMD EPYC).", "Together these used 1.8 vCPU-hours and 6.0 min of an H100."]}}